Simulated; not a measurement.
{"formula": "YCo6Sn6", "space_group": "P6/mmm", "property": "relaxed structure and formation energy", "method": {"name": "r²SCAN", "program": "dft", "known_error": "On magnetic metals in our tests, it missed measured formation enthalpies by 0.08 eV per atom and volumes by 2% on average. Its competing phases and elements may have used any of our builds. Put on one zero, their energies agreed within 0.13 meV per atom in nine of ten, but about one magnetic run in fifty ended in another state."}, "notes": ["A learned potential took the relaxation's first steps, and DFT finished it. No distortion of lower symmetry was looked for, except any that an order of spins or orbitals brings, so the crystal may be unstable against one.", "The values with spin–orbit coupling rest on a further run, with no atom moved and the spins started along c. All the others leave it out.", "The hull is built from a list of measured and predicted phases of these elements, in the same method. Most of those were relaxed by a learned potential and then loosely by DFT, which in a few left the potential's cell as it was.", "In our tests the cohesive energies of 22 transition metals missed by 0.4 eV per atom on average, and a compound carries its elements' errors in proportion.", "The states at the Fermi level are averaged over about 0.1 eV.", "A label such as Sn1 counts that element's sites, in the structure's order.", "The formation energy is relative to hcp Y (ferromagnetic in r²SCAN, unlike the real metal; the moments lower that metal by about 40 meV per Y atom), ferromagnetic fcc Co (lower in r²SCAN than its usual form) and grey Sn.", "Our list of phases has no other structure of this formula, so none was compared.", "r²SCAN puts the magnetic metals Cr, Fe and Co too low in energy beside many of their compounds, so one that has been made can seem unstable, most of all where that element is among its competing phases. In our tests, the formation energies of CoSb, Co₂P, Zr₂Co, HfCo₂, FeGe, FeSi and Cr₃Si lay about 0.1 to 0.2 eV per atom above measured ones, but those of Pt's alloys with Cr or Fe (CrPt₃, FePt, FePt₃ and Fe₃Pt) lay about as far below. r²SCAN puts grey tin, the reference for Sn, about 0.1 eV per atom too far below white tin, the metal (against the real difference in Mehl et al., arXiv:2010.07168). So a metal's formation energy can be about 0.1 eV too high for each Sn atom, as our fit to measured intermetallics also finds, with a wide scatter. That changes its energy above the hull only where elemental Sn is a competing phase.", "r²SCAN can give a metal moments that are too large, or that the real one lacks, and can choose the wrong order."], "values": {"formation_energy_eV_per_atom": -0.035, "energy_above_hull_meV_per_atom": 113, "cohesive_energy_eV_per_atom": 4.04, "band_gap_eV": 0.0, "states_at_fermi_level_per_eV_per_atom": 0.6, "unenhanced_sommerfeld_coefficient_mJ_per_K2_per_mol_of_atoms": 1.43, "density_g_per_cm3": 8.8, "volume_Å3_per_atom": 16.76, "magnetic_order": "antiferromagnetic", "kind_of_order_is_decided_in_this_method": true, "net_moment_μB_per_formula_unit": 0.0, "formation_energy_with_spin_orbit_eV_per_atom": -0.034, "band_gap_with_spin_orbit_eV": 0.0, "states_at_fermi_level_with_spin_orbit_per_eV_per_atom": 0.61, "dimensions_of_bonding": 3, "is_polar": false, "nearest_neighbours_Å": {"Co–Sn": 2.65, "Y–Sn": 2.91}, "neighbours": {"Y": "8 Sn (2 at 2.91 and 6 at 3.12 Å) and 12 Co at 3.44 Å", "Co": "6 Sn (2 at 2.65, 2 at 2.68 and 2 at 2.81 Å), 4 Co at 2.70 Å and 2 Y at 3.44 Å", "Sn1": "6 Co at 2.65 Å, 3 Y at 3.12 Å and 3 Sn at 3.12 Å", "Sn2": "6 Co at 2.68 Å and 9 Sn (3 at 3.12 and 6 at 3.42 Å)", "Sn3": "6 Co at 2.81 Å, 7 Sn (1 at 2.82 and 6 at 3.42 Å) and 1 Y at 2.91 Å"}, "lowest_mixture_of_other_formulas": [{"formula": "Co", "share_of_atoms": 0.462}, {"formula": "Y2Sn5", "space_group": "Pmmn", "share_of_atoms": 0.269, "formation_energy_eV_per_atom": -0.549, "structure_is_by_analogy": true}, {"formula": "Sn", "share_of_atoms": 0.269}], "energy_above_that_mixture_meV_per_atom": 113}, "structure": {"cell": {"a": 5.396, "c": 8.644}, "sites": [["Y", "1a", 0, 0, 0], ["Co", "6i", 0.5, 0, 0.2474], ["Sn", "2c", "1/3", "2/3", 0], ["Sn", "2d", "1/3", "2/3", 0.5], ["Sn", "2e", 0, 0, 0.337]], "relaxed_in": "r²SCAN", "before_relaxation": {"source": "a guess, made by putting other elements into another crystal's structure, and relaxing or resizing it with learned potentials", "space_group": "P6/mmm", "cell": {"a": 5.342, "c": 8.507}, "sites": [["Y", "1a", 0, 0, 0], ["Co", "6i", 0.5, 0, 0.2481], ["Sn", "2c", "1/3", "2/3", 0], ["Sn", "2d", "1/3", "2/3", 0.5], ["Sn", "2e", 0, 0, 0.3361]]}}, "notes_on_the_results": {"notes": ["The relaxed crystal is itself among the listed phases, one built by analogy with a form of YMn₆Sn₆."]}, "run_times": {"relaxation_and_ground_state": ["The learned potential PET-OMat, first guess at the structure, which DFT may not use (13 atoms): 13 s on 4 vCPUs (Intel Xeon).", "r²SCAN single point, 5 runs (13 atoms): from 10 s (196 k-points, light settings) to 36 s (196 k-points, spin-polarised, light settings) on 4 vCPUs (Intel Xeon), summing to 2.3 min.", "r²SCAN single point, 14 runs (spin-polarised): from 16 s (13 atoms, 486 k-points) to 1.9 min (26 atoms, 96 k-points, light settings) on 16 vCPUs (Intel Xeon), summing to 10 min.", "r²SCAN relaxation, 4 runs (spin-polarised): from 22 s (13 atoms, 245 k-points, 5 steps) to 3.7 min (26 atoms, 147 k-points, 6 steps) on 16 vCPUs (Intel Xeon), summing to 5.5 min.", "r²SCAN single point with band energies (13 atoms, 486 k-points, bands at 95 k-points, spin-polarised): 48 s on 16 vCPUs (Intel Xeon).", "r²SCAN single point with density of states (13 atoms, 108 k-points, 864-point k-mesh for the density of states, spin-polarised): 31 s on 16 vCPUs (Intel Xeon).", "r²SCAN+SOC single point with density of states (13 atoms, 108 k-points, 864-point k-mesh for the density of states): 43 s on 16 vCPUs (Intel Xeon).", "Together these used 5.0 vCPU-hours."]}}